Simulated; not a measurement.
{"formula": "Ba2IrIn", "space_group": "Cm", "property": "electric field gradients and quadrupole couplings", "method": {"name": "r²SCAN+rVV10", "program": "dft", "known_error": "These runs use the DFT code's usual PAW data, as the ground state did."}, "notes": ["The gradients are for atoms at rest. Vzz is the tensor's principal value of largest size. A coupling is the size of eQVzz/h, for the isotope's tabulated quadrupole moment Q (Stone, IAEA, INDC(NDS)-0833, 2021). A site's number counts its element's sites in the structure's order.", "Spin–orbit coupling is left out, which can move the gradients at and beside Ir and In. In our tests it moved some heavy elements' by next to nothing, and Bi's in Bi₂Se₃ by over half.", "The gradients are those of the magnetic state, whose order, uneven filling of the orbitals or slight distortion can give a site a gradient or an asymmetry that the structure's symmetry forbids. Where it makes a site's atoms differ, the largest is given. An NQR line leaves out the hyperfine field of that order, which would split it."], "caution": "Some of these results are doubtful; see the notes after them.", "values": {"sites": {"Ba1": {"Vzz_1e21_V_per_m2": -2.17, "asymmetry": 0.64, "isotope": "137Ba", "quadrupole_coupling_size_MHz": 12.4, "highest_NQR_line_MHz": 6.59}, "Ba2": {"Vzz_1e21_V_per_m2": -1.61, "asymmetry": 0.39, "isotope": "137Ba", "quadrupole_coupling_size_MHz": 9.17, "highest_NQR_line_MHz": 4.7}, "Ir": {"Vzz_1e21_V_per_m2": -26.2, "asymmetry": 0.97, "Vzz_axis": "along a (towards a neighbouring In)", "isotope": "191Ir", "quadrupole_coupling_size_MHz": 518, "highest_NQR_line_MHz": 297}, "In": {"Vzz_1e21_V_per_m2": 20.3, "asymmetry": 0.81, "isotope": "115In", "quadrupole_coupling_size_MHz": 379, "highest_NQR_line_MHz": 59.8}}}, "structure": {"cell": {"a": 8.835, "b": 4.236, "c": 8.8, "beta": 106.6}, "sites": [["Ba", "2a", 0, 0, 0], ["Ba", "2a", 0.1449, 0, 0.5115], ["Ir", "2a", 0.4673, 0, 0.2551], ["In", "2a", 0.7723, 0, 0.2559]], "relaxed_in": "r²SCAN+rVV10", "starting_structure": "a calculated one from the Alexandria database"}, "ground_state": {"method": "r²SCAN+rVV10", "program": "dft", "energy_above_hull_meV_per_atom": 127, "magnetic_order": "ferromagnetic", "kind_of_order_is_decided_in_this_method": false}, "notes_on_the_results": {"notes": ["The gradient at Ir is less sure than the known error says.", "At Ba1, Ba2 and In, a coarser mesh of k-points may change the gradient by up to a quarter, or by 0.04 × 10²¹ V/m² where it is small.", "Where the asymmetry is near 1, Vzz's sign and axis say little.", "The remaining notes are on the crystal's structure and ground state.", "The magnetic order is undecided, since no order with opposed spins was tried. DFT often gives a metal weak moments that the real one lacks, so this one's may not be real."]}, "run_times": {"this_property": ["r²SCAN+rVV10 single point with electric field gradients (4 atoms, 7,056 k-points, spin-polarised): 12 min on 16 vCPUs (Intel Xeon).", "r²SCAN+rVV10 single point with electric field gradients on a coarser k-mesh as a check (4 atoms, 2,560 k-points, spin-polarised): 2.5 min on 16 vCPUs (Intel Xeon).", "Together these used 3.9 vCPU-hours."]}}